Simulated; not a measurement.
{"formula": "C7H8BrNO2", "space_group": "P2_1/c", "property": "spin–orbit splittings at the band edges", "method": {"name": "r²SCAN with spin–orbit coupling", "program": "dft", "known_error": "In our tests on 11 semiconductors with no atom heavier than tellurium, r²SCAN's split-off energies were typically 5% under the measured ones (in Carrier and Wei, arXiv:cond-mat/0403409), while its gaps are usually too narrow, and its spin splittings have had only one test against measurement (Sakano et al., arXiv:1205.3005)."}, "notes": ["The bands, and so the gap, were made self-consistent with spin–orbit coupling, with no atom moved.", "The crystal has an inversion, which with time reversal keeps every level twofold, so no band's spins are split.", "Coordinates of k are in the reciprocal axes of the conventional cell.", "The remaining notes are on the crystal's structure and ground state.", "In a crystal of molecules, the gap in r²SCAN+rVV10 was typically 35 to 45% narrower than by G₀W₀ in our tests."], "values": {"r²SCAN_gap_without_the_coupling_eV": 3.07, "r²SCAN_gap_with_the_coupling_eV": 3.01, "valence_top_at": "near k = (0.25, 0, 0.33)", "conduction_bottom_at": "zone-boundary point k = (0.5, 0, 0)", "valence_spin_splitting_meV": 0, "valence_spin_splitting_coefficient_α_eV_Å": 0, "conduction_spin_splitting_meV": 0, "conduction_spin_splitting_coefficient_α_eV_Å": 0}, "structure": {"cell": {"a": 5.908, "b": 8.238, "c": 16.034, "beta": 97.31}, "sites": [["C", "4e", 0.0304, 0.112, 0.128], ["C", "4e", 0.0802, 0.7099, 0.0165], ["C", "4e", 0.126, 0.2051, 0.9961], ["C", "4e", 0.14, 0.626, 0.0978], ["C", "4e", 0.172, 0.6996, 0.3819], ["C", "4e", 0.183, 0.1163, 0.069], ["C", "4e", 0.2265, 0.7095, 0.9547], ["H", "4e", 0.022, 0.0956, 0.8065], ["H", "4e", 0.037, 0.0639, 0.2555], ["H", "4e", 0.2486, 0.5297, 0.7105], ["H", "4e", 0.2393, 0.209, 0.9479], ["H", "4e", 0.2862, 0.6952, 0.334], ["H", "4e", 0.3415, 0.0486, 0.08], ["H", "4e", 0.3423, 0.0261, 0.6577], ["H", "4e", 0.3839, 0.6406, 0.9639], ["O", "4e", 0.0373, 0.6553, 0.1581], ["O", "4e", 0.309, 0.5217, 0.0999], ["N", "4e", 0.0785, 0.0075, 0.2011], ["Br", "4e", 0.4184, 0.1599, 0.7743]], "relaxed_in": "r²SCAN+rVV10", "starting_structure": "a measured one from the Crystallography Open Database"}, "ground_state": {"method": "r²SCAN+rVV10", "program": "dft", "energy_above_hull_meV_per_atom": 167, "magnetic_order": "none"}, "notes_on_the_results": {"notes": ["Without the coupling, neither edge is a threefold level that lies clear of the other bands, so no split-off energy is given.", "The remaining notes are on the crystal's structure and ground state.", "Its volume ends 5% smaller than in the measured structure from which it began. The calculation leaves out thermal and zero-point expansion."]}, "run_times": {"this_property": ["r²SCAN single point, 2 runs (76 atoms): 16 s (12 k-points) and 44 s (60 k-points) on 16 vCPUs (Intel Xeon).", "r²SCAN single point with band energies, 3 runs (76 atoms, 12 k-points): from 20 s (bands at 20 k-points) to 37 s (bands at 63 k-points) on 16 vCPUs (Intel Xeon), summing to 78 s.", "r²SCAN+SOC single point with band energies (76 atoms, 12 k-points, with a search for the band edges over many further k-points): 36 s on 16 vCPUs (Intel Xeon).", "Together these used 46 vCPU-minutes."]}}